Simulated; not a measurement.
{"material": "amorphous SiO₂/largely crystalline HfO₂ with an oxide layer of 75% Sc and 25% Ta", "family": "dipole layers between amorphous silica and largely crystalline hafnia", "design": {"dopant": "Ta", "codopant": "Sc", "share": 75}, "added_cations_1e14_per_cm2": {"Sc": 5.44, "Ta": 1.81}, "method": "Learned potentials made this structure. NEP89 quenched the two films, and PET-MAD relaxed them, and then, with every mass set to 25 u, melted the middle of the stack at 5000 K, held it at 3200 K for 4.5 ps, cooled it to 1400 K in 9 ps and then to 100 K, and relaxed it. r²SCAN at 500 eV (PAW, Γ point, dipole correction) then relaxed it for up to 12 steps, towards 0.12 eV/Å. Atoms tagged 0 stayed where the potentials put them, and those tagged 2 moved as one body. The undoped stacks' and crystalline oxides' values were calculated beforehand in the DFT code, with the same PAW files. A threshold shift is the vacuum step of a blank, which is the same stack with a layer of HfO₂, less this stack's.", "check_against_measurements": "This method missed its check: for six elements, differences between mean shifts were 0.32 V off, where 0.25 was allowed and predicting no change gives 0.44. That supports a large change's direction, and not its size. The other quantities are unchecked. Measured with Sc alone, in other stacks: −0.05 V for a whole film of its oxide, with fixed charge taken out (Adachi et al., ECS Transactions 11(4), 157, 2007).", "limits": "There is no silicon channel, gate metal or fixed charge, and the layer was put at the interface by hand. The potentials have no explicit long-range electrostatics. PET-MAD's energies favour large dipoles more than r²SCAN's do, so it probably exaggerates differences between layers. The slab's free faces can set its gap. The melt's height is fixed by an assumed volume for each oxide, which the added thickness mostly repeats.", "note": "This is one small glass. Its step scatters from glass to glass by 0.6 to 1.2 V, depending on the layer, so only the mean of many is a prediction. A state's shares are as the DFT code divides it among the atoms, and another division would give other shares.", "zero_of_the_shifts": "The blank only adds HfO₂ to HfO₂, which should shift nothing, yet its vacuum step lies 0.26 ± 0.05 V from that of the stack with no layer, for an unknown cause. So the zero of these shifts is unsure by about that much, and those from the blank were mostly more negative than the measured ones. This layer's mean shift is negative from the blank and positive from the stack with no layer, so the calculation doesn't show which way it moves a threshold.", "threshold_shift_of_all_cells_V": {"mean": -0.131, "standard_error": 0.081, "cells": 126, "mean_from_the_stack_with_no_layer": 0.129}, "r2SCAN": {"vacuum_step_hafnia_less_silica_eV": -1.767, "slab_gap_eV": 3.657, "highest_filled_state_shares": {"O": 0.94, "Si": 0.03, "Hf": 0.0, "Sc": 0.03, "Ta": 0.0}, "lowest_empty_state_shares": {"O": 0.37, "Si": 0.0, "Hf": 0.16, "Sc": 0.2, "Ta": 0.27}, "threshold_shift_V": 0.218, "largest_force_left_eV_per_angstrom": 0.163, "dopants": {"Sc": {"effective_coordination_number": 4.59, "oxygen_bond_angstrom": 2.069, "share_of_its_oxygens_on_Si": 0.7, "share_of_its_oxygens_on_Hf": 0.35}, "Ta": {"effective_coordination_number": 5.42, "oxygen_bond_angstrom": 1.964, "share_of_its_oxygens_on_Si": 0.0, "share_of_its_oxygens_on_Hf": 0.9}}, "Si_O_Si_bridges": 40, "oxygens_on_one_Si": 16, "O_O_bonds": 0}, "structure_from_the_learned_potentials": {"cell_angstrom": [10.5, 10.5, 29.0], "elements": "O O Si O O O O O O O Si O O O Si Si O O Si Si O O Si Si O O Si O Si Si O Si Si Si Si Si O Si Si O Si O Si O O O O O Si O O O O O O Si O O O O O O O Si O O Si O O O O O Hf O O Hf O O O O O Hf Hf Hf O Hf O O O O Hf O O O Hf O O Hf Hf O O O O O O O Hf O O O Hf Hf Hf O O O O O O O O Hf O O O Hf Hf Hf O Hf O Hf O O Hf O O O O Hf Hf Hf O O Sc O O Ta Sc O Sc Ta Sc O O O O O Sc O O O O O O Sc", "tags": "0101110100101101000010010111110001110000000001010000111101111101111110002112122122111122222122111122112112122111211221212211211212222112112212211111111111111111111111", "positions_angstrom": [[8.918, 8.432, 8.358], [3.152, 0.608, 11.95], [9.775, 1.052, 7.125], [4.727, 2.036, 13.446], [9.86, 8.697, 10.955], [5.55, 0.612, 10.985], [4.837, 8.443, 7.956], [1.577, 8.479, 12.36], [6.283, 1.078, 8.572], [0.777, 1.049, 6.538], [6.036, 8.847, 13.436], [5.702, 6.305, 5.528], [0.675, 0.354, 11.016], [4.671, 6.544, 9.891], [7.134, 6.383, 6.4], [3.178, 1.798, 13.049], [3.78, 4.45, 5.273], [2.109, 9.531, 5.413], [1.842, 8.138, 6.254], [5.511, 2.351, 7.927], [10.493, 10.131, 13.386], [2.535, 3.349, 7.227], [4.111, 5.93, 5.924], [8.565, 3.46, 10.465], [6.579, 3.515, 7.704], [5.536, 6.97, 16.637], [0.33, 1.538, 9.993], [2.964, 5.771, 11.768], [0.463, 9.474, 11.846], [8.57, 8.657, 9.944], [4.159, 5.885, 7.548], [8.142, 3.76, 7.426], [2.794, 3.078, 8.796], [1.168, 0.1, 14.615], [2.744, 4.726, 13.014], [9.371, 7.145, 15.187], [8.94, 2.442, 6.825], [2.239, 0.499, 6.111], [9.228, 8.556, 6.768], [8.087, 7.658, 5.998], [5.133, 6.892, 8.391], [8.111, 5.044, 6.401], [3.501, 2.99, 5.962], [4.367, 2.756, 8.996], [4.866, 2.257, 6.452], [10.018, 2.746, 10.715], [2.849, 6.98, 5.605], [5.062, 4.31, 11.157], [3.508, 9.333, 8.286], [3.264, 0.193, 7.392], [6.653, 6.576, 7.943], [2.259, 8.384, 7.823], [7.826, 10.096, 10.076], [9.255, 6.785, 13.621], [2.101, 9.386, 15.124], [4.272, 10.176, 11.273], [0.204, 7.961, 6.311], [2.784, 4.501, 9.594], [7.473, 2.237, 10.601], [6.334, 7.184, 13.403], [4.85, 9.081, 12.337], [2.156, 1.308, 14.218], [8.663, 4.085, 8.937], [6.837, 0.842, 10.069], [3.613, 9.641, 9.876], [8.08, 4.505, 11.608], [3.889, 5.251, 10.542], [1.741, 2.049, 9.395], [1.596, 5.344, 13.896], [9.102, 10.183, 6.516], [2.8, 1.732, 5.18], [9.939, 0.973, 8.745], [10.276, 7.972, 23.393], [4.81, 10.439, 20.142], [8.523, 2.535, 19.837], [6.776, 2.724, 23.396], [3.255, 5.169, 18.238], [1.529, 4.017, 23.768], [3.276, 1.248, 22.006], [5.026, 7.858, 19.818], [10.274, 9.223, 21.81], [3.276, 2.722, 23.394], [4.794, 1.057, 18.173], [10.398, 9.084, 19.74], [8.017, 0.257, 16.65], [8.581, 6.17, 18.186], [8.526, 1.578, 23.82], [3.276, 6.499, 22.008], [6.777, 6.498, 22.008], [8.525, 9.267, 23.768], [8.526, 5.386, 22.295], [10.291, 10.398, 18.241], [10.277, 6.501, 22.004], [1.525, 1.576, 23.818], [1.484, 1.214, 18.528], [6.454, 4.263, 14.846], [5.512, 9.122, 14.988], [10.272, 3.729, 19.68], [3.276, 7.972, 23.395], [5.026, 1.576, 23.819], [1.55, 10.396, 20.14], [2.53, 3.186, 12.491], [10.276, 1.25, 22.007], [7.844, 2.851, 17.37], [6.7, 5.187, 18.293], [5.027, 6.826, 23.82], [4.932, 6.352, 18.475], [6.775, 9.222, 21.811], [10.275, 3.973, 21.813], [6.822, 0.804, 18.841], [6.577, 9.372, 19.623], [8.739, 10.493, 14.654], [6.778, 7.971, 23.395], [10.112, 7.495, 18.588], [10.386, 5.056, 18.138], [5.022, 4.017, 23.768], [8.523, 4.018, 23.77], [3.512, 7.163, 14.918], [6.776, 1.249, 22.008], [5.135, 2.665, 19.5], [8.528, 6.826, 23.82], [5.026, 0.136, 22.295], [7.486, 7.945, 18.485], [1.516, 5.155, 20.144], [3.276, 3.972, 21.81], [3.309, 3.72, 19.66], [6.834, 3.747, 19.715], [1.525, 0.137, 22.292], [5.007, 5.078, 20.193], [5.026, 5.387, 22.296], [5.025, 9.266, 23.768], [8.525, 0.138, 22.295], [6.776, 3.971, 21.812], [3.114, 2.343, 18.099], [3.299, 9.006, 19.601], [1.524, 9.267, 23.766], [1.631, 7.862, 19.964], [8.575, 5.131, 20.109], [3.276, 9.221, 21.811], [10.276, 2.722, 23.396], [1.461, 6.402, 18.541], [1.525, 5.387, 22.296], [1.525, 6.826, 23.82], [5.356, 1.832, 16.411], [5.738, 3.543, 12.769], [4.238, 4.702, 13.74], [0.402, 7.243, 15.646], [8.668, 1.122, 18.249], [7.949, 6.443, 12.192], [8.59, 8.608, 15.432], [5.193, 6.124, 14.767], [6.864, 2.696, 15.767], [3.739, 8.692, 16.129], [7.399, 9.702, 13.277], [10.496, 0.61, 15.585], [3.146, 7.65, 17.941], [7.701, 7.469, 10.572], [3.02, 10.327, 17.996], [6.833, 8.607, 16.555], [10.304, 2.323, 18.119], [1.512, 2.614, 20.005], [8.454, 6.257, 16.227], [5.441, 9.555, 17.702], [7.761, 1.784, 14.435], [8.57, 10.115, 20.071], [1.676, 7.318, 14.053]]}, "structure_after_r2SCAN": {"cell_angstrom": [10.5, 10.5, 29.0], "elements": "O O Si O O O O O O O Si O O O Si Si O O Si Si O O Si Si O O Si O Si Si O Si Si Si Si Si O Si Si O Si O Si O O O O O Si O O O O O O Si O O O O O O O Si O O Si O O O O O Hf O O Hf O O O O O Hf Hf Hf O Hf O O O O Hf O O O Hf O O Hf Hf O O O O O O O Hf O O O Hf Hf Hf O O O O O O O O Hf O O O Hf Hf Hf O Hf O Hf O O Hf O O O O Hf Hf Hf O O Sc O O Ta Sc O Sc Ta Sc O O O O O Sc O O O O O O Sc", "tags": "0101110100101101000010010111110001110000000001010000111101111101111110002112122122111122222122111122112112122111211221212211211212222112112212211111111111111111111111", "positions_angstrom": [[8.918, 8.432, 8.358], [3.149, 0.481, 12.027], [9.775, 1.052, 7.125], [4.693, 1.972, 13.489], [9.653, 8.662, 11.022], [5.507, 0.712, 11.0], [4.837, 8.443, 7.956], [1.369, 8.405, 12.3], [6.283, 1.078, 8.572], [0.777, 1.049, 6.538], [5.997, 8.655, 13.182], [5.702, 6.305, 5.528], [0.63, 0.287, 10.959], [4.62, 6.55, 9.886], [7.134, 6.383, 6.4], [3.134, 1.687, 13.104], [3.78, 4.45, 5.273], [2.109, 9.531, 5.413], [1.842, 8.138, 6.254], [5.511, 2.351, 7.927], [10.33, 10.228, 13.324], [2.535, 3.349, 7.227], [4.111, 5.93, 5.924], [8.602, 3.481, 10.459], [6.579, 3.515, 7.704], [4.942, 6.899, 16.384], [0.338, 1.527, 9.979], [2.851, 5.686, 11.736], [0.309, 9.466, 11.825], [8.45, 8.674, 9.9], [4.159, 5.885, 7.548], [8.142, 3.76, 7.426], [2.794, 3.078, 8.796], [0.992, 0.021, 14.576], [2.577, 4.608, 12.945], [9.078, 7.228, 15.228], [8.94, 2.442, 6.825], [2.239, 0.499, 6.111], [9.228, 8.556, 6.768], [8.087, 7.658, 5.998], [5.133, 6.892, 8.391], [8.111, 5.044, 6.401], [3.501, 2.99, 5.962], [4.367, 2.756, 8.996], [4.866, 2.257, 6.452], [10.032, 2.728, 10.721], [2.849, 6.98, 5.605], [5.006, 4.306, 11.137], [3.508, 9.333, 8.286], [3.264, 0.193, 7.392], [6.653, 6.576, 7.943], [2.259, 8.384, 7.823], [7.767, 10.131, 10.079], [9.367, 7.014, 13.648], [1.633, 9.11, 14.968], [4.273, 10.185, 11.211], [0.204, 7.961, 6.311], [2.75, 4.509, 9.558], [7.468, 2.289, 10.623], [6.359, 7.024, 13.153], [4.911, 8.942, 12.024], [2.143, 1.111, 14.269], [8.663, 4.085, 8.937], [6.809, 0.903, 10.082], [3.568, 9.709, 9.841], [8.2, 4.596, 11.561], [3.84, 5.253, 10.523], [1.762, 2.031, 9.417], [1.325, 5.172, 13.734], [9.102, 10.183, 6.516], [2.8, 1.732, 5.18], [9.939, 0.973, 8.745], [9.405, 7.751, 22.954], [3.948, 10.245, 19.714], [7.724, 2.315, 19.596], [5.905, 2.503, 22.956], [2.383, 4.981, 17.78], [0.658, 3.797, 23.328], [2.405, 1.028, 21.567], [4.207, 7.68, 19.404], [9.404, 9.003, 21.37], [2.405, 2.502, 22.954], [3.966, 0.892, 17.778], [9.578, 8.862, 19.334], [7.341, 0.424, 16.241], [7.73, 5.932, 17.847], [7.655, 1.358, 23.381], [2.405, 6.279, 21.569], [5.906, 6.278, 21.568], [7.654, 9.046, 23.328], [7.656, 5.166, 21.856], [9.364, 10.172, 17.863], [9.406, 6.281, 21.565], [0.654, 1.356, 23.379], [0.625, 0.983, 17.889], [6.186, 4.054, 14.761], [5.292, 8.838, 14.648], [9.48, 3.549, 19.248], [2.405, 7.752, 22.956], [4.155, 1.356, 23.38], [0.71, 10.188, 19.648], [2.436, 3.025, 12.492], [9.405, 1.029, 21.568], [6.884, 2.75, 17.282], [5.845, 5.035, 17.908], [4.156, 6.606, 23.38], [4.075, 6.152, 18.098], [5.904, 9.002, 21.372], [9.404, 3.753, 21.374], [5.969, 0.628, 18.498], [5.724, 9.175, 19.233], [8.5, 10.568, 14.503], [5.906, 7.751, 22.955], [9.221, 7.21, 18.34], [9.481, 4.83, 17.66], [4.151, 3.797, 23.329], [7.652, 3.798, 23.33], [3.193, 7.051, 14.5], [5.905, 1.029, 21.569], [4.25, 2.485, 19.095], [7.658, 6.606, 23.381], [4.155, -0.084, 21.856], [6.767, 7.79, 18.214], [0.626, 4.928, 19.674], [2.405, 3.752, 21.371], [2.399, 3.523, 19.19], [5.984, 3.512, 19.243], [0.654, -0.084, 21.853], [4.12, 4.883, 19.76], [4.155, 5.166, 21.856], [4.154, 9.046, 23.329], [7.654, -0.083, 21.856], [5.905, 3.751, 21.373], [2.275, 2.146, 17.61], [2.453, 8.815, 19.162], [0.653, 9.047, 23.327], [0.818, 7.655, 19.401], [7.712, 4.906, 19.692], [2.405, 9.001, 21.371], [9.405, 2.502, 22.956], [0.607, 6.24, 17.907], [0.654, 5.167, 21.856], [0.654, 6.606, 23.381], [4.673, 1.605, 16.078], [5.686, 3.488, 12.716], [4.048, 4.578, 13.682], [0.015, 6.905, 15.946], [7.843, 0.965, 18.112], [8.097, 6.531, 12.072], [8.486, 8.75, 15.492], [4.953, 6.11, 14.518], [6.289, 2.34, 15.506], [3.385, 8.481, 15.866], [7.343, 9.562, 13.175], [10.425, 0.615, 15.641], [2.462, 7.466, 17.489], [7.545, 7.483, 10.475], [2.276, 10.12, 17.561], [6.451, 8.468, 16.283], [9.399, 2.132, 17.715], [0.661, 2.372, 19.468], [7.758, 6.467, 15.877], [4.805, 9.392, 17.25], [7.483, 1.758, 14.113], [7.734, 9.983, 19.701], [1.268, 7.15, 13.888]]}, "run_times": ["melt and quench of 2 cells with the learned potential PET-MAD, 64 runs (166 atoms): 2,144 to 5,477 s each on 4 vCPUs (AMD EPYC, Intel Xeon).", "r²SCAN relaxation, 127 runs (166 atoms): 121 to 1,001 s each on 16 vCPUs (AMD EPYC, Intel Xeon).", "HSE06 single point, 4 runs (166 atoms): 422 to 528 s each on 16 vCPUs (AMD EPYC)."]}